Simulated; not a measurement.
{"material": "amorphous La₂O₃", "defect": "interstitial Pt", "method": "These results are calculated by density functional theory, in the hybrid HSE06 unless a key names another functional. The film is modelled by 6 periodic cells, with no surface, which were chosen from 9 for a low energy and a wide gap. First the learned potential PET-MAD-S 1.6 quenched them from the melt at about 400 K/ps, with springs to keep hot anions from pairing. r²SCAN then aged each by keeping whichever of over 100 local disturbances lowered it, and r²SCAN+rVV10 relaxed it to zero stress. Plain r²SCAN then relaxed its atoms once more. Each site is a random hollow of a cell. The film only relaxes about the defect, and isn't melted or annealed with it, so an impurity that was there during growth may be bonded otherwise. The search can move the defect by a bond or more, and to another place at each charge. Our plane-wave PAW DFT code relaxed each charge at fixed volume and spin, first in r²SCAN (500 eV) from distorted starts and from the neighbouring charges' structures, and then in HSE06 (450 eV) from the best of those, at Γ. Spin–orbit coupling and zero-point motion are left out. Charged cells have Kumagai and Oba's correction, and vertical levels that of Gake et al., both in our own code, with the film's dielectric constants from perturbation theory in r²SCAN, at Γ in one to three of its cells.", "known_error": "In our tests, mostly on vacancies, H and main-group guests in oxides and nitrides, a site's thermodynamic level in HSE06 moved by 0.05 eV in VASP at the same structures (root mean square), by 0.2 in a cell four times as large, and by 0.2 with 60% more starts, which moved a mean of six sites by 0.1. Most hardly moved, and a few by 1 eV or more. Those starts moved HSE06's vertical levels by 0.4 eV, and formation energies in both HSE06 and r²SCAN by 0.2, apart from two sites in Si₃N₄. Where we compared them, HSE06's gaps of such cells lay from about 1.5 eV under measured ones (SiO₂ and AlN) to about 1 over (Nb₂O₅), so whether a level near an edge is in a real film's gap isn't settled.", "check_against_measurements": "In HSE06, eleven vertical levels in amorphous oxides were 0.9 eV from measured absorption, photoemission and detrapping energies (root mean square), which misses our bar of 0.6, though an absorption also has the attraction that these leave out. The error in a change was 1.2 eV, against 2.1 for predicting none. HSE06's thermodynamic levels in two silicate glasses failed against redox potentials in melts: under 80% of pairs were in order, and changes were worse than predicting none. A melt compensates each charge and these cells don't, and the errors follow the defect's charge, by about 1 eV for each unit.", "definitions": "A level is the Fermi level at which two relaxed charges are equal in energy, whatever barrier lies between them. A vertical level keeps the atoms of its first charge, and has no attraction between electron and hole. Each method's edges are its own highest filled and lowest empty levels of the same cell with nothing added. They can be tail states, and they and the film's own traps can lie on the miscoordinated atoms that a fast quench leaves. U is the level at which a charge gains an electron less that at which it loses one. It is given only at sites where every carrier is on or beside the defect, and the spin on the Pt changes in both steps with no bond between anions made or broken, so its mean needn't be the difference of the mean levels. A carrier counts as spread if under about half of it lies in a sphere of 15 atoms' volume. So small a cell can't hold a shallow, hydrogen-like state. A state with no unpaired electron is spin-restricted. Each method has its own state of each charge, which is the lowest that it found, except that one with a spread carrier has to be 0.7 eV lower to count, and one with a carrier trapped elsewhere 0.5 eV. Charges that weren't tried can be lower, as the film itself can trap further carriers. A bond is any contact within 0.45 Å of the covalent radii's sum that no third atom bridges at over 80°. Formation energies have the Fermi level at the method's own valence edge, and exchange atoms with fcc Pt. They leave out what the glass itself gained, where undoing the defect shows a gain. If the Pt held all the change, its formal valence would be the charge. An atom's spin or share is that in its Voronoi cell.", "charges_tried": ["+4", "+3", "+2", "+1", "0", "−1"], "site": "3 of 6", "caution": "Some of these results are doubtful; see the notes after them.", "place_angstrom": [6.38, 7.39, 2.4], "the_host_cells_atoms_by_number_of_bonds_in_r2scan": {"La": {"5": 4, "6": 26, "7": 11, "8": 1}, "O": {"3": 3, "4": 49, "5": 10, "6": 1}}, "structure_before_relaxing_made_from_the_r2scan_host": {"lattice_angstrom": [[12.016, 0.162, -0.108], [0.164, 12.496, -0.089], [-0.107, -0.09, 12.37]], "positions_angstrom": {"La1": [8.09, 1.04, 2.44], "La2": [10.42, 8.41, 5.29], "La3": [-0.1, 2.39, 2.33], "La4": [3.98, 11.62, 10.92], "La5": [6.99, 3.82, 8.95], "La6": [6.84, 1.63, 11.67], "La7": [10.46, 0.33, 5.22], "La8": [6.87, 6.96, 11.58], "La9": [8.24, 8.17, 2.29], "La10": [6.95, 2.65, 5.37], "La11": [9.88, 7.03, 9.17], "La12": [1.73, 8.96, 7.64], "La13": [0.61, 5.46, 6.5], "La14": [4.09, 5.59, 7.23], "La15": [5.44, 10.59, 2.0], "La16": [4.31, 4.54, 11.42], "La17": [10.5, 10.83, 1.85], "La18": [5.06, 8.24, 4.88], "La19": [2.74, 5.06, 3.24], "La20": [1.53, 2.1, 5.25], "La21": [10.28, 0.56, 11.14], "La22": [1.36, 2.12, 11.33], "La23": [0.82, 9.83, 11.17], "La24": [10.09, 4.97, 3.71], "La25": [1.81, 8.53, 3.94], "La26": [10.39, 3.1, 8.25], "La27": [7.29, 0.26, 8.06], "La28": [10.23, 10.38, 8.37], "La29": [7.69, 10.49, 11.68], "La30": [0.91, -0.04, 8.38], "La31": [6.61, 9.13, 8.41], "La32": [4.17, 1.62, 1.96], "La33": [3.94, 2.12, 8.11], "La34": [3.46, 7.8, 0.71], "La35": [1.84, 11.6, 1.88], "La36": [6.62, 4.45, 1.97], "La37": [7.77, 6.21, 6.21], "La38": [7.89, 10.69, 4.97], "La39": [4.38, 11.75, 5.57], "La40": [9.56, 4.2, 12.11], "La41": [11.58, 7.22, 1.03], "La42": [1.01, 6.06, 10.17], "O43": [9.82, 9.05, 0.65], "O44": [1.26, 7.61, 11.94], "O45": [11.86, 8.51, 9.18], "O46": [8.92, 2.59, 10.29], "O47": [5.72, 7.41, 7.06], "O48": [6.34, 10.86, 6.94], "O49": [0.58, 9.56, 2.28], "O50": [10.22, 6.06, 5.81], "O51": [6.15, 2.35, 3.12], "O52": [3.91, 8.79, 2.81], "O53": [0.32, 0.38, 3.64], "O54": [2.62, 3.73, 6.58], "O55": [11.26, 2.4, 12.38], "O56": [11.62, 11.53, 9.78], "O57": [3.37, 6.47, 4.98], "O58": [8.02, 0.51, 4.67], "O59": [4.53, 4.22, 9.1], "O60": [2.13, 6.62, 8.14], "O61": [2.72, 0.95, 9.76], "O62": [5.93, 1.59, 9.54], "O63": [8.09, 8.43, 10.17], "O64": [5.25, 2.86, 0.33], "O65": [6.81, 4.64, 11.18], "O66": [5.87, 10.48, 10.16], "O67": [5.72, 10.38, 4.26], "O68": [11.59, 5.16, 8.44], "O69": [8.32, 2.35, 7.31], "O70": [7.88, 10.73, 2.4], "O71": [11.08, 4.86, 1.6], "O72": [0.34, 4.13, 4.52], "O73": [11.8, 1.82, 9.55], "O74": [8.12, 6.11, 1.14], "O75": [1.67, 6.81, 2.33], "O76": [3.26, 9.58, 5.79], "O77": [7.74, 4.77, 4.2], "O78": [6.17, 4.46, 6.73], "O79": [0.59, 7.74, 5.82], "O80": [8.89, 12.37, 12.69], "O81": [10.71, 6.13, 11.22], "O82": [5.46, 1.21, 6.56], "O83": [3.86, 12.18, 3.16], "O84": [8.54, 5.4, 8.36], "O85": [1.99, 4.29, 11.29], "O86": [2.57, 0.61, 6.73], "O87": [9.27, 11.73, 6.82], "O88": [14.35, 10.63, 9.37], "O89": [2.57, 0.74, 0.43], "O90": [5.75, -0.14, 0.42], "O91": [3.02, 10.16, 12.54], "O92": [4.43, 5.47, 1.65], "O93": [7.6, 8.12, 4.58], "O94": [12.02, 11.83, 0.25], "O95": [8.65, 11.66, 9.81], "O96": [4.6, 6.82, 11.29], "O97": [10.21, 10.54, 4.2], "O98": [9.96, 2.22, 3.42], "O99": [6.44, 8.77, 0.72], "O100": [10.35, 7.37, 3.17], "O101": [0.09, 10.6, 7.09], "O102": [2.34, 2.74, 2.95], "O103": [8.15, 2.97, 0.99], "O104": [11.69, 1.76, 6.62], "O105": [8.92, 8.48, 7.31], "Pt106": [6.38, 7.39, 2.4]}}, "gap_in_hse06_ev": 4.67, "gap_in_r2scan_ev": 3.67, "levels": [{"charges": "+4/+3", "above_valence_edge_in_hse06_ev": 0.58, "below_conduction_edge_in_hse06_ev": 4.09, "above_valence_edge_in_r2scan_ev": 0.05}, {"charges": "+3/+2", "above_valence_edge_in_hse06_ev": 1.2, "below_conduction_edge_in_hse06_ev": 3.46, "above_valence_edge_in_r2scan_ev": 0.63}, {"charges": "+2/+1", "above_valence_edge_in_hse06_ev": 2.89, "below_conduction_edge_in_hse06_ev": 1.78, "above_valence_edge_in_r2scan_ev": 2.24}, {"charges": "+1/0", "above_valence_edge_in_hse06_ev": 1.38, "below_conduction_edge_in_hse06_ev": 3.28, "above_valence_edge_in_r2scan_ev": 0.73}, {"charges": "0/−1", "above_valence_edge_in_hse06_ev": 3.77, "below_conduction_edge_in_hse06_ev": 0.9, "above_valence_edge_in_r2scan_ev": 2.89}, {"charges": "+2/0", "above_valence_edge_in_hse06_ev": 2.13, "below_conduction_edge_in_hse06_ev": 2.53, "above_valence_edge_in_r2scan_ev": 1.48}], "vertical_levels": [{"from_charge": "+4", "to_charge": "+3", "above_valence_edge_in_hse06_ev": 1.58, "below_conduction_edge_in_hse06_ev": 3.09}, {"from_charge": "+3", "to_charge": "+4", "above_valence_edge_in_hse06_ev": -0.24, "below_conduction_edge_in_hse06_ev": 4.9, "notes_on_hse06": ["Here it lies within the valence band."]}, {"from_charge": "+3", "to_charge": "+2", "above_valence_edge_in_hse06_ev": 2.24, "below_conduction_edge_in_hse06_ev": 2.42}, {"from_charge": "+2", "to_charge": "+3", "above_valence_edge_in_hse06_ev": 0.17, "below_conduction_edge_in_hse06_ev": 4.5}, {"from_charge": "+1", "to_charge": "+2", "above_valence_edge_in_hse06_ev": -0.22, "below_conduction_edge_in_hse06_ev": 4.89, "notes_on_hse06": ["Here it lies within the valence band."]}, {"from_charge": "+1", "to_charge": "0", "above_valence_edge_in_hse06_ev": 2.43, "below_conduction_edge_in_hse06_ev": 2.23}, {"from_charge": "0", "to_charge": "+1", "above_valence_edge_in_hse06_ev": 0.38, "below_conduction_edge_in_hse06_ev": 4.29}, {"from_charge": "−1", "to_charge": "0", "above_valence_edge_in_hse06_ev": 1.26, "below_conduction_edge_in_hse06_ev": 3.41}], "u_by_charge_in_hse06_ev": {"+3": 0.63, "+2": 1.68, "+1": -1.51, "0": 2.39}, "states_in_hse06": [{"charge": "+4", "unpaired_electrons": 2, "carriers": "on or beside the defect", "lowest_of_the_charges_tried_at_fermi_levels": "below 0.58 eV", "correction_included_in_hse06_ev": 1.7, "bonds_of_the_added_Pt": "O at 1.82, O at 1.95, O at 1.96, O at 1.98 Å", "atoms_with_most_spin": [{"atom": "Pt106", "spin": 0.87}, {"atom": "O92", "spin": 0.65, "from_the_added_atom_angstrom": 1.8, "bonds": "Pt at 1.82, La at 2.77, La at 2.81, La at 2.98 Å"}, {"atom": "O52", "spin": 0.19, "from_the_added_atom_angstrom": 2.0, "bonds": "Pt at 1.96, La at 2.50, La at 2.56, La at 2.66, La at 3.04 Å"}, {"atom": "O99", "spin": 0.12, "from_the_added_atom_angstrom": 2.0, "bonds": "Pt at 1.95, La at 2.53, La at 2.61, La at 2.79, La at 2.90 Å"}], "other_minima": [{"uncorrected_energy_over_this_in_hse06_ev": 0.28, "unpaired_electrons": 2}, {"uncorrected_energy_over_this_in_hse06_ev": 0.43, "unpaired_electrons": 2}, {"uncorrected_energy_over_this_in_hse06_ev": 0.9, "unpaired_electrons": 0}], "unpaired_electrons_tried_in_either_method": [0, 2, 4], "starts": {"HSE06": 6, "r²SCAN": 38}, "largest_force_ev_per_angstrom": 0.028, "relaxed_positions_of_atoms_that_moved_over_0.15_angstrom": {"La1": [7.96, 0.8, 2.55], "La3": [-0.62, 2.0, 2.13], "La4": [4.18, 11.75, 10.7], "La6": [6.99, 1.61, 11.73], "La7": [10.22, 0.09, 5.6], "La8": [6.78, 6.86, 11.7], "La10": [6.84, 2.56, 5.48], "La12": [1.64, 9.03, 7.47], "La15": [5.38, 10.67, 1.62], "La16": [4.31, 4.39, 11.49], "La17": [10.66, 11.02, 1.97], "La18": [5.08, 8.44, 5.21], "La19": [1.56, 4.68, 2.42], "La20": [1.33, 2.28, 5.37], "La22": [1.49, 2.19, 11.43], "La23": [1.06, 9.78, 10.94], "La24": [10.07, 5.27, 3.51], "La25": [1.8, 8.47, 3.79], "La27": [7.1, 0.16, 8.28], "La29": [7.87, 10.48, 11.6], "La31": [6.76, 9.05, 8.34], "La32": [4.05, 1.98, 2.03], "La33": [3.83, 2.2, 8.2], "La34": [3.46, 7.81, 0.46], "La35": [2.09, 11.85, 1.73], "La36": [6.86, 4.33, 2.1], "La38": [7.72, 10.72, 4.98], "La39": [4.14, 11.9, 5.54], "La41": [11.47, 7.42, 0.78], "La42": [1.09, 6.0, 9.98], "O43": [9.75, 9.3, 0.67], "O44": [1.29, 7.6, 11.75], "O45": [11.9, 8.61, 9.07], "O48": [5.85, 10.4, 6.36], "O49": [0.8, 9.94, 2.31], "O50": [10.2, 6.15, 5.66], "O52": [4.27, 8.13, 2.87], "O53": [1.61, 1.73, 3.03], "O54": [2.48, 3.81, 6.67], "O55": [11.3, 2.67, 12.23], "O56": [11.71, 11.51, 9.96], "O57": [3.5, 6.62, 4.91], "O58": [7.98, 0.54, 4.83], "O59": [4.69, 4.22, 9.1], "O60": [2.11, 6.74, 7.94], "O62": [5.84, 1.56, 9.76], "O63": [7.98, 8.28, 10.19], "O64": [5.59, 2.88, 0.55], "O65": [6.98, 4.56, 11.31], "O66": [6.09, 10.82, 9.61], "O67": [7.41, 10.87, 2.67], "O68": [11.56, 5.25, 8.31], "O69": [8.25, 2.18, 7.49], "O70": [6.56, 8.92, 0.59], "O71": [11.4, 5.1, 1.54], "O72": [0.21, 4.18, 4.38], "O74": [8.33, 6.16, 1.29], "O75": [1.62, 6.91, 2.06], "O76": [3.06, 9.7, 5.5], "O77": [7.9, 4.61, 4.29], "O79": [0.56, 7.84, 5.66], "O82": [5.35, 1.08, 6.74], "O83": [4.11, 12.03, 3.16], "O84": [8.62, 5.27, 8.29], "O85": [2.19, 4.11, 10.48], "O86": [2.45, 0.69, 6.69], "O87": [8.87, 11.39, 6.94], "O88": [14.42, 10.62, 9.17], "O89": [3.05, 0.66, 0.27], "O90": [5.99, -0.4, 0.11], "O91": [3.2, 10.12, 12.48], "O92": [4.18, 4.39, 3.4], "O93": [7.5, 8.25, 4.59], "O94": [12.07, 12.63, 0.75], "O95": [8.82, 11.8, 9.87], "O96": [4.5, 6.71, 11.17], "O97": [9.99, 10.48, 4.21], "O98": [10.3, 0.67, 3.29], "O99": [5.08, 5.98, 1.38], "O100": [10.36, 7.56, 3.09], "O101": [-0.17, 10.79, 7.07], "O102": [2.75, 3.59, 0.83], "O103": [8.78, 2.98, 1.52], "O104": [11.54, 1.78, 6.6], "Pt106": [4.33, 6.19, 3.17]}}, {"charge": "+3", "unpaired_electrons": 1, "carriers": "on or beside the defect", "lowest_of_the_charges_tried_at_fermi_levels": "above 0.58 eV and below 1.20 eV", "correction_included_in_hse06_ev": 1.06, "bonds_of_the_added_Pt": "O at 1.90, O at 1.96, O at 1.99, O at 2.10 Å", "atoms_with_most_spin": [{"atom": "Pt106", "spin": 0.5}, {"atom": "O92", "spin": 0.26, "from_the_added_atom_angstrom": 1.9, "bonds": "Pt at 1.90, La at 2.61, La at 2.68, La at 2.82 Å"}], "other_minima": [{"uncorrected_energy_over_this_in_hse06_ev": 0.11, "unpaired_electrons": 1}, {"uncorrected_energy_over_this_in_hse06_ev": 0.23, "unpaired_electrons": 1}, {"uncorrected_energy_over_this_in_hse06_ev": 0.29, "unpaired_electrons": 1}, {"uncorrected_energy_over_this_in_hse06_ev": 0.41, "unpaired_electrons": 1}], "unpaired_electrons_tried_in_either_method": [1, 3], "starts": {"HSE06": 5, "r²SCAN": 31}, "largest_force_ev_per_angstrom": 0.03, "relaxed_positions_of_atoms_that_moved_over_0.15_angstrom": {"La1": [8.0, 0.81, 2.57], "La3": [-0.58, 2.04, 2.14], "La4": [4.19, 11.75, 10.73], "La6": [6.97, 1.62, 11.77], "La7": [10.24, 0.09, 5.61], "La8": [6.75, 6.86, 11.73], "La10": [6.84, 2.55, 5.49], "La12": [1.66, 9.02, 7.47], "La15": [5.38, 10.65, 1.67], "La17": [10.69, 11.03, 1.98], "La18": [5.1, 8.42, 5.16], "La19": [1.68, 4.7, 2.5], "La20": [1.34, 2.27, 5.39], "La22": [1.48, 2.19, 11.46], "La23": [1.07, 9.76, 10.96], "La24": [10.09, 5.25, 3.52], "La25": [1.86, 8.48, 3.8], "La27": [7.11, 0.16, 8.31], "La28": [10.24, 10.36, 8.53], "La29": [7.87, 10.47, 11.62], "La31": [6.75, 9.03, 8.33], "La32": [4.05, 2.04, 2.09], "La33": [3.83, 2.2, 8.23], "La34": [3.46, 7.81, 0.51], "La35": [2.11, 11.87, 1.74], "La36": [6.79, 4.36, 2.17], "La38": [7.74, 10.71, 4.99], "La39": [4.15, 11.88, 5.57], "La41": [11.48, 7.38, 0.81], "La42": [1.11, 5.99, 9.98], "O43": [9.77, 9.3, 0.69], "O44": [1.29, 7.59, 11.75], "O46": [8.88, 2.56, 10.45], "O48": [5.87, 10.37, 6.35], "O49": [0.83, 9.96, 2.32], "O50": [10.22, 6.15, 5.67], "O51": [6.23, 2.18, 3.2], "O52": [4.27, 8.3, 2.86], "O53": [1.63, 1.74, 3.04], "O54": [2.49, 3.79, 6.68], "O55": [11.28, 2.67, 12.23], "O56": [11.72, 11.5, 9.98], "O57": [3.48, 6.63, 4.88], "O58": [8.01, 0.54, 4.86], "O59": [4.7, 4.23, 9.09], "O60": [2.13, 6.73, 7.95], "O62": [5.84, 1.56, 9.79], "O63": [7.96, 8.27, 10.2], "O64": [5.57, 2.91, 0.56], "O65": [6.97, 4.58, 11.29], "O66": [6.09, 10.81, 9.61], "O67": [7.4, 10.86, 2.69], "O69": [8.26, 2.17, 7.51], "O70": [6.59, 8.94, 0.58], "O71": [11.42, 5.07, 1.57], "O72": [0.24, 4.17, 4.41], "O74": [8.31, 6.15, 1.31], "O75": [1.6, 6.93, 2.06], "O76": [3.08, 9.7, 5.55], "O77": [7.92, 4.58, 4.32], "O79": [0.58, 7.85, 5.66], "O82": [5.35, 1.08, 6.77], "O83": [4.11, 12.04, 3.2], "O84": [8.64, 5.25, 8.3], "O85": [2.2, 4.08, 10.45], "O87": [8.88, 11.39, 6.96], "O88": [14.42, 10.61, 9.18], "O89": [3.07, 0.69, 0.3], "O90": [6.0, -0.42, 0.11], "O91": [3.2, 10.14, 12.47], "O92": [4.21, 4.34, 3.32], "O94": [12.1, 12.65, 0.76], "O95": [8.83, 11.78, 9.87], "O96": [4.48, 6.72, 11.16], "O97": [10.01, 10.49, 4.21], "O98": [10.35, 0.69, 3.31], "O99": [5.11, 6.04, 1.34], "O100": [10.37, 7.54, 3.1], "O101": [-0.16, 10.79, 7.08], "O102": [2.71, 3.61, 0.81], "O103": [8.75, 2.98, 1.54], "O104": [11.54, 1.78, 6.62], "Pt106": [4.32, 6.22, 3.13]}}, {"charge": "+2", "unpaired_electrons": 0, "carriers": "on or beside the defect", "lowest_of_the_charges_tried_at_fermi_levels": "above 1.20 eV and below 2.13 eV", "correction_included_in_hse06_ev": 0.58, "bonds_of_the_added_Pt": "O at 2.01, O at 2.02, O at 2.05, O at 2.12 Å", "other_minima": [{"uncorrected_energy_over_this_in_hse06_ev": 0.1, "unpaired_electrons": 0}, {"uncorrected_energy_over_this_in_hse06_ev": 0.29, "unpaired_electrons": 0}], "unpaired_electrons_tried_in_either_method": [0, 2], "starts": {"HSE06": 4, "r²SCAN": 32}, "largest_force_ev_per_angstrom": 0.008, "relaxed_positions_of_atoms_that_moved_over_0.15_angstrom": {"La1": [8.05, 0.82, 2.53], "La3": [-0.23, 2.03, 2.19], "La4": [4.19, 11.74, 10.76], "La6": [6.89, 1.71, 11.81], "La7": [10.26, 0.07, 5.58], "La8": [6.81, 6.88, 11.72], "La10": [6.84, 2.51, 5.46], "La12": [1.63, 8.99, 7.49], "La15": [5.43, 10.64, 1.66], "La17": [10.72, 11.04, 1.97], "La18": [5.08, 8.37, 5.09], "La19": [1.77, 4.83, 2.73], "La20": [1.3, 2.17, 5.51], "La22": [1.47, 2.16, 11.55], "La23": [1.05, 9.78, 11.01], "La24": [10.07, 5.23, 3.52], "La25": [1.86, 8.45, 3.81], "La27": [7.12, 0.14, 8.31], "La28": [10.23, 10.36, 8.53], "La29": [7.9, 10.48, 11.61], "La30": [0.88, 0.01, 8.53], "La31": [6.7, 9.0, 8.32], "La32": [3.99, 2.0, 2.19], "La34": [3.51, 7.81, 0.46], "La35": [2.18, 11.75, 1.8], "La36": [6.64, 4.35, 2.16], "La37": [7.77, 6.05, 6.16], "La38": [7.72, 10.72, 4.97], "La39": [4.12, 11.84, 5.56], "La41": [11.49, 7.35, 0.82], "La42": [1.05, 6.0, 10.03], "O43": [9.83, 9.27, 0.7], "O44": [1.29, 7.61, 11.73], "O48": [5.86, 10.32, 6.31], "O49": [0.82, 9.9, 2.31], "O51": [6.21, 2.14, 3.18], "O52": [4.29, 8.43, 2.78], "O53": [1.68, 1.15, 3.44], "O54": [2.49, 3.75, 6.72], "O55": [11.22, 2.61, 12.3], "O56": [11.68, 11.49, 10.01], "O57": [3.42, 6.6, 4.81], "O58": [8.04, 0.54, 4.83], "O60": [2.09, 6.68, 7.95], "O62": [5.85, 1.6, 9.72], "O63": [8.0, 8.3, 10.17], "O64": [5.32, 2.92, 0.5], "O66": [6.08, 10.82, 9.56], "O67": [7.48, 10.85, 2.66], "O69": [8.24, 2.17, 7.5], "O70": [6.66, 8.94, 0.56], "O71": [11.35, 5.06, 1.62], "O74": [8.31, 6.11, 1.32], "O75": [1.59, 6.97, 2.02], "O76": [3.05, 9.66, 5.57], "O77": [7.9, 4.54, 4.29], "O79": [0.55, 7.81, 5.68], "O80": [9.04, 12.23, 12.8], "O82": [5.37, 1.02, 6.72], "O83": [4.28, 11.93, 3.23], "O84": [8.6, 5.27, 8.26], "O85": [2.14, 4.24, 10.93], "O87": [8.88, 11.39, 6.93], "O88": [14.38, 10.61, 9.2], "O89": [3.11, 0.62, 0.34], "O90": [6.05, -0.41, 0.07], "O91": [3.23, 10.1, 12.42], "O92": [4.17, 4.32, 3.08], "O94": [12.22, 12.61, 0.76], "O95": [8.83, 11.8, 9.86], "O96": [4.59, 6.85, 11.02], "O97": [10.03, 10.5, 4.21], "O98": [10.37, 0.79, 3.28], "O99": [5.13, 6.05, 1.16], "O100": [10.37, 7.51, 3.12], "O101": [-0.15, 10.76, 7.11], "O102": [1.96, 3.07, 1.39], "O103": [8.37, 2.89, 1.24], "O104": [11.52, 1.7, 6.74], "Pt106": [4.35, 6.32, 3.0]}}, {"charge": "+1", "unpaired_electrons": 1, "carriers": "on or beside the defect", "correction_included_in_hse06_ev": 0.29, "bonds_of_the_added_Pt": "O at 1.92, O at 1.94, La at 2.92 Å", "atoms_with_most_spin": [{"atom": "Pt106", "spin": 0.58}, {"atom": "O92", "spin": 0.22, "from_the_added_atom_angstrom": 1.9, "bonds": "Pt at 1.92, La at 2.49, La at 2.49, La at 2.98 Å"}, {"atom": "O99", "spin": 0.2, "from_the_added_atom_angstrom": 1.9, "bonds": "Pt at 1.94, La at 2.60, La at 2.60, La at 2.66, La at 2.78 Å"}], "other_minima": [{"uncorrected_energy_over_this_in_hse06_ev": 0.19, "unpaired_electrons": 1}, {"uncorrected_energy_over_this_in_hse06_ev": 0.65, "unpaired_electrons": 1}], "unpaired_electrons_tried_in_either_method": [1, 3], "starts": {"HSE06": 5, "r²SCAN": 27}, "largest_force_ev_per_angstrom": 0.015, "relaxed_positions_of_atoms_that_moved_over_0.15_angstrom": {"La1": [8.42, 1.17, 2.44], "La3": [0.21, 2.43, 2.27], "La4": [4.02, 11.45, 10.69], "La6": [6.68, 1.51, 11.71], "La7": [10.67, -0.02, 5.39], "La8": [7.87, 6.88, 11.71], "La9": [8.24, 8.09, 2.49], "La11": [10.08, 6.88, 9.0], "La16": [4.43, 4.76, 11.42], "La17": [10.41, 10.68, 1.76], "La19": [2.56, 5.16, 3.37], "La23": [0.69, 9.92, 11.07], "La31": [6.71, 9.03, 8.31], "La32": [4.16, 1.75, 2.08], "La34": [2.91, 8.1, 0.67], "La36": [6.83, 4.35, 2.08], "La40": [9.69, 3.98, 12.22], "La41": [11.42, 7.12, 1.03], "La42": [1.39, 6.18, 10.19], "O43": [9.61, 8.87, 0.63], "O44": [0.79, 7.7, 11.91], "O45": [11.86, 8.57, 9.03], "O51": [6.35, 2.25, 3.1], "O52": [3.73, 8.99, 2.78], "O54": [2.62, 3.75, 6.74], "O58": [8.34, 0.55, 4.64], "O60": [2.23, 6.71, 8.07], "O63": [8.23, 8.52, 10.11], "O65": [6.85, 4.96, 11.11], "O66": [5.86, 10.32, 10.03], "O70": [7.79, 10.54, 2.38], "O71": [11.45, 4.84, 1.57], "O72": [0.49, 4.26, 4.56], "O74": [8.6, 5.84, 1.43], "O77": [7.85, 4.67, 4.26], "O81": [10.09, 6.15, 11.28], "O84": [8.65, 5.27, 8.27], "O85": [2.12, 4.25, 11.2], "O87": [9.17, 11.54, 6.8], "O89": [2.12, 1.23, 0.95], "O90": [5.64, -0.33, 0.19], "O91": [2.81, 10.33, 12.4], "O92": [4.59, 5.44, 1.96], "O94": [11.9, 11.72, 0.2], "O96": [3.43, 6.81, 11.2], "O98": [10.09, 2.59, 3.05], "O99": [6.43, 8.57, 0.68], "O101": [-0.01, 10.75, 6.97], "O102": [2.61, 2.86, 3.31], "O103": [8.07, 2.87, 0.83], "O105": [8.98, 8.34, 7.35], "Pt106": [5.52, 7.04, 1.45]}}, {"charge": "0", "unpaired_electrons": 0, "carriers": "on or beside the defect", "lowest_of_the_charges_tried_at_fermi_levels": "above 2.13 eV and below 3.77 eV", "bonds_of_the_added_Pt": "O at 2.03, O at 2.05, La at 2.89 Å", "other_minima": [{"uncorrected_energy_over_this_in_hse06_ev": 0.45, "unpaired_electrons": 0}], "unpaired_electrons_tried_in_either_method": [0, 2], "starts": {"HSE06": 2, "r²SCAN": 26}, "largest_force_ev_per_angstrom": 0.011, "relaxed_positions_of_atoms_that_moved_over_0.15_angstrom": {"La1": [8.37, 1.18, 2.43], "La3": [0.2, 2.44, 2.27], "La4": [4.02, 11.44, 10.69], "La6": [6.66, 1.5, 11.7], "La7": [10.67, 0.0, 5.39], "La8": [7.8, 6.89, 11.73], "La9": [8.19, 8.12, 2.46], "La11": [10.06, 6.9, 9.03], "La16": [4.42, 4.78, 11.48], "La17": [10.4, 10.71, 1.78], "La19": [2.64, 5.17, 3.31], "La23": [0.69, 9.92, 11.09], "La31": [6.71, 9.04, 8.29], "La32": [4.16, 1.74, 2.08], "La34": [2.94, 8.06, 0.67], "La36": [6.78, 4.41, 2.09], "La40": [9.66, 4.0, 12.24], "La41": [11.4, 7.14, 1.03], "La42": [1.38, 6.18, 10.18], "O43": [9.62, 8.91, 0.64], "O44": [0.8, 7.7, 11.92], "O51": [6.31, 2.27, 3.11], "O52": [3.68, 9.02, 2.78], "O54": [2.61, 3.75, 6.75], "O58": [8.33, 0.58, 4.65], "O60": [2.21, 6.72, 8.05], "O63": [8.21, 8.51, 10.1], "O64": [5.09, 2.82, 0.23], "O65": [6.83, 4.94, 11.12], "O66": [5.86, 10.36, 9.99], "O71": [11.43, 4.85, 1.57], "O72": [0.46, 4.24, 4.56], "O74": [8.6, 5.85, 1.44], "O81": [10.06, 6.15, 11.29], "O84": [8.63, 5.29, 8.27], "O87": [9.18, 11.55, 6.8], "O89": [2.09, 1.22, 0.96], "O90": [5.64, -0.35, 0.19], "O91": [2.81, 10.32, 12.4], "O92": [4.55, 5.4, 1.89], "O94": [11.9, 11.73, 0.2], "O96": [3.41, 6.82, 11.14], "O98": [10.06, 2.6, 3.02], "O99": [6.55, 8.71, 0.63], "O101": [0.0, 10.77, 6.98], "O102": [2.59, 2.86, 3.31], "O103": [8.01, 2.89, 0.84], "O105": [8.97, 8.35, 7.36], "Pt106": [5.56, 7.09, 1.41]}}, {"charge": "−1", "unpaired_electrons": 1, "carriers": "on or beside the defect", "lowest_of_the_charges_tried_at_fermi_levels": "above 3.77 eV", "correction_included_in_hse06_ev": -0.17, "bonds_of_the_added_Pt": "O at 2.15, La at 2.83, La at 2.95, La at 3.01, La at 3.35, La at 3.49 Å", "atoms_with_most_spin": [{"atom": "Pt106", "spin": 0.55}, {"atom": "O92", "spin": 0.15, "from_the_added_atom_angstrom": 2.1, "bonds": "Pt at 2.15, La at 2.41, La at 2.44, La at 2.73, La at 2.87 Å"}], "other_minima": [{"uncorrected_energy_over_this_in_hse06_ev": 0.15, "unpaired_electrons": 1}, {"uncorrected_energy_over_this_in_hse06_ev": 0.37, "unpaired_electrons": 1}], "unpaired_electrons_tried_in_either_method": [1], "starts": {"HSE06": 3, "r²SCAN": 23}, "largest_force_ev_per_angstrom": 0.037, "relaxed_positions_of_atoms_that_moved_over_0.15_angstrom": {"La1": [8.36, 1.11, 2.44], "La2": [10.27, 8.37, 5.29], "La3": [0.14, 2.33, 2.25], "La4": [4.13, 11.53, 10.67], "La7": [10.67, 0.05, 5.34], "La8": [6.78, 6.94, 11.71], "La13": [0.59, 5.62, 6.59], "La15": [5.5, 10.73, 1.96], "La19": [2.6, 5.17, 3.42], "La20": [1.47, 2.22, 5.4], "La24": [10.26, 4.93, 3.71], "La25": [1.68, 8.63, 3.94], "La31": [6.72, 9.06, 8.25], "La32": [4.11, 1.95, 2.12], "La34": [3.26, 8.1, 0.7], "La36": [6.88, 4.37, 2.13], "O44": [1.16, 7.73, 11.91], "O51": [6.36, 2.23, 3.08], "O52": [3.52, 9.34, 2.71], "O57": [3.18, 6.59, 5.14], "O58": [8.31, 0.59, 4.68], "O63": [7.96, 8.26, 10.19], "O64": [4.96, 2.52, 0.03], "O66": [5.93, 10.44, 9.89], "O70": [7.88, 10.87, 2.45], "O71": [11.29, 4.88, 1.61], "O72": [0.44, 4.32, 4.65], "O74": [8.31, 6.06, 1.14], "O77": [7.9, 4.63, 4.28], "O79": [0.48, 7.86, 5.89], "O83": [4.0, 12.36, 3.08], "O87": [9.23, 11.59, 6.77], "O89": [2.1, 1.22, 0.97], "O90": [5.84, -0.4, 0.08], "O91": [2.94, 10.35, 12.35], "O92": [4.46, 4.65, 1.98], "O93": [7.77, 8.19, 4.66], "O96": [4.48, 6.8, 11.55], "O98": [10.13, 2.44, 3.21], "O99": [6.55, 8.98, 0.63], "O101": [0.07, 10.82, 7.01], "O102": [2.38, 2.85, 3.32], "Pt106": [5.19, 6.63, 2.37]}}], "notes_on_the_results": {"caution": ["This cell began to crystallise in the search, at one charge or more, by the strength of its Bragg reflections. So its levels and bonds needn't be an amorphous film's, and its searched states are given no formation energy."]}}